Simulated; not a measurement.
{"formula": "Mn2FeAl3", "space_group": "P4/mmm", "property": "magnetocrystalline anisotropy and orbital moments", "method": {"name": "r²SCAN with spin–orbit coupling, in the projected form, by second variation, summed by tetrahedra", "program": "dft", "known_error": "On 20 ferromagnetic metals in our tests, given their measured structures and orders, it had the measured easy direction for 16 and the anisotropy constant within a factor of two for 10, but another order can reverse its sign. r²SCAN has no unique form for spins that can tilt. On 60 random magnets with small cells, in the DFT code but with smearing, older PAW data and coarser k-meshes, the spin–orbit part in its multicollinear form, which we trust less, differed from the projected form's by a median of 21%, and had the other sign for 6. In the projected form, second variation came within 10% of self-consistent runs for 56 of the 58 of those that had both."}, "notes": ["In the calculated order, spins are parallel out to 2.72 Å, and opposed in all of the Fe–Mn pairs at 3.58 Å and in none of the Mn–Mn pairs at 3.62 Å. The real crystal's pattern can be another.", "The anisotropy field is 2K/M, the magnetic hardness is √(K/μ₀M²), and the bound on the energy product is for a coercivity as large as that field.", "The anisotropy is for 0 K, and includes the dipolar energy. We haven't tested the orbital moments against measurements.", "An element's sites are numbered as they come in the structure.", "The remaining notes are on the crystal's structure and ground state.", "r²SCAN puts the magnetic metals Cr, Fe and Co too low in energy beside many of their compounds, so one that has been made can seem unstable, most of all where that element is among its competing phases.", "r²SCAN can give a metal moments that are too large, or that the real one lacks, and can choose the wrong order."], "values": {"anisotropy_constant_MJ_per_m3": 0.34, "anisotropy_energy_meV_per_magnetic_atom": 0.056, "easy_axis": "c", "direction_is_clear_of_the_k_point_error": true, "anisotropy_field_T": 2.0, "magnetic_hardness_parameter": 1.51, "bound_on_the_energy_product_kJ_per_m3": 37, "spin_magnetisation_T": 0.43, "orbital_moments_μB": {"spins along c": {"Mn": 0.018, "Fe": 0.056}, "spins along a": {"Mn": 0.016, "Fe": 0.061}}}, "structure": {"cell": {"a": 2.717, "c": 10.779}, "sites": [["Mn", "2g", 0, 0, 0.3319], ["Fe", "1a", 0, 0, 0], ["Al", "1d", 0.5, 0.5, 0.5], ["Al", "2h", 0.5, 0.5, 0.1657]], "relaxed_in": "r²SCAN", "starting_structure": "a calculated one from the Alexandria database"}, "ground_state": {"method": "r²SCAN", "program": "dft", "energy_above_hull_meV_per_atom": 17, "magnetic_order": "ferrimagnetic"}, "notes_on_the_results": {"notes": ["Spin–orbit coupling is added to the collinear state by second variation. In r²SCAN the spin moments within atomic spheres are Mn 2.82, Fe −2.61, Al1 −0.13 μB. The magnetic atoms are taken to be those of Mn and Fe.", "The easy axis is c. Spins at right angles to it, along a, cost 0.056 meV per magnetic atom more, so K = 0.339 MJ/m³, to within about 0.026 from the k-points and how they are summed.", "In meV per magnetic atom, the energy along a less that along c is made of +0.167 from spin–orbit coupling in second variation with smearing, +0.006 from removing the smearing and −0.117 from the dipolar fields between the atoms (without a sample's shape). Half the change in each element's spin–orbit energy is Mn +0.159, Fe +0.005, Al +0.001. That splits what two elements cause together equally between them, and would add up to the first part if second order were exact.", "Orbital moments are means over a site's atoms, projected on orthogonalised (Löwdin) atomic orbitals, in second variation, and positive where parallel to the atom's spin.", "The dipolar part is summed over the spin density of the run without spin–orbit coupling. It leaves out each atom's field on itself, taking an atom to be all the points that lie nearest to it. With touching spheres as the atoms, it would be −0.116 meV per magnetic atom, in place of −0.117.", "In its projected form, r²SCAN sees the spin density only along the direction that is being tested, so a tilt of the spins away from that direction has no exchange field.", "The finest k-mesh has 5,184 points. The directions' energies are summed on it by tetrahedra, which have no smearing but converge more slowly with the k-mesh. The density, the spin and orbital moments and the elements' shares have a Gaussian smearing of 0.1 eV. The PAW data and the cutoff, of 561 eV, are the defaults of the DFT code."]}, "run_times": {"this_property": ["r²SCAN single point (6 atoms, 648 k-points, spin-polarised): 13 s on 4 vCPUs (Intel Xeon).", "NumPy and SciPy, dipolar sum over the spin density: 3 s on 4 vCPUs (Intel Xeon).", "r²SCAN single point with force-theorem magnetic anisotropy, continued from the converged state (6 atoms, 648 k-points, 5,184-point k-mesh for the non-self-consistent bands, spin-polarised): 84 s on 4 vCPUs (Intel Xeon).", "Together these used 6.7 vCPU-minutes."]}}